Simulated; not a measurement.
{"formula": "C18H16BrNO2", "space_group": "P-1", "property": "effective masses", "method": {"name": "r²SCAN+rVV10 without spin–orbit coupling or phonons, as the bare bands' conductivity masses, averaged over each edge's carriers at 300 K", "program": "The DFT code and BoltzTraP2 26.3.1"}, "notes": ["A carrier's mass is the harmonic mean over directions.", "The distance to the next band is the least at one k-point, among the states within 0.1 eV of the edge.", "A density-of-states mass gives the effective density of states at 300 K, and can lie under the conductivity mass where a band isn't parabolic.", "Values are capped at 50 mₑ. A heavier mass is only rough, and the interpolation's noise can make it far too light.", "Coordinates of k are in the reciprocal axes of the conventional cell.", "The remaining notes are on the crystal's structure and ground state.", "In a crystal of molecules, the gap in r²SCAN+rVV10 was typically 35 to 45% narrower than by G₀W₀ in our tests."], "structure": {"cell": {"a": 4.597, "b": 11.519, "c": 15.169, "alpha": 67.42, "beta": 83.16, "gamma": 85.88}, "sites": [["C", "2i", 0.0174, 0.4146, 0.2291], ["C", "2i", 0.0191, 0.0339, 0.3434], ["C", "2i", 0.0494, 0.9824, 0.2002], ["C", "2i", 0.1572, 0.1117, 0.7507], ["C", "2i", 0.1386, 0.0573, 0.248], ["C", "2i", 0.1676, 0.0057, 0.1049], ["C", "2i", 0.1842, 0.0575, 0.6111], ["C", "2i", 0.2342, 0.5143, 0.7403], ["C", "2i", 0.2725, 0.1311, 0.6587], ["C", "2i", 0.2956, 0.6133, 0.324], ["C", "2i", 0.3385, 0.1537, 0.1976], ["C", "2i", 0.363, 0.4055, 0.8037], ["C", "2i", 0.3504, 0.5571, 0.6443], ["C", "2i", 0.3549, 0.7162, 0.9506], ["C", "2i", 0.3592, 0.1008, 0.0576], ["C", "2i", 0.4046, 0.6576, 0.228], ["C", "2i", 0.4176, 0.5044, 0.3886], ["C", "2i", 0.444, 0.1772, 0.1036], ["H", "2i", 0.0522, 0.5601, 0.9082], ["H", "2i", 0.0417, 0.6831, 0.7506], ["H", "2i", 0.0881, 0.0908, 0.3796], ["H", "2i", 0.1001, 0.9475, 0.0695], ["H", "2i", 0.1326, 0.5631, 0.0935], ["H", "2i", 0.1142, 0.6621, 0.3488], ["H", "2i", 0.207, 0.4136, 0.2665], ["H", "2i", 0.2262, 0.1677, 0.7876], ["H", "2i", 0.2804, 0.0731, 0.5387], ["H", "2i", 0.2812, 0.3681, 0.8791], ["H", "2i", 0.308, 0.4241, 0.1107], ["H", "2i", 0.3073, 0.7405, 0.1765], ["H", "2i", 0.3315, 0.4667, 0.4634], ["H", "2i", 0.4345, 0.2024, 0.6225], ["H", "2i", 0.413, 0.2094, 0.2338], ["H", "2i", 0.4454, 0.1205, 0.9839], ["O", "2i", 0.2078, 0.7152, 0.0259], ["O", "2i", 0.3521, 0.6295, 0.9177], ["N", "2i", 0.1059, 0.465, 0.1249], ["Br", "2i", 0.1877, 0.7054, 0.553]], "relaxed_in": "r²SCAN+rVV10", "starting_structure": "a measured one from the Crystallography Open Database"}, "values": {"electron_mass_mₑ": 4.6, "electron_masses_by_direction_mₑ": {"along a": 1.7, "at 5° from [01−1]": 17, "at 15° from [1−1−1]": "over 50"}, "electron_density_of_states_mass_mₑ": 6.1, "effective_density_of_conduction_states_at_300_K_per_cm3": 3.8e+20, "conduction_bottom_at": "zone-boundary point k = (0, 0, 0.5)", "distance_to_the_next_conduction_band_eV": 0.0, "hole_mass_mₑ": 20, "hole_masses_by_direction_mₑ": {"along a": 8.1, "at 8° from the normal to the ab plane": "over 50", "at 9° from b": "over 50"}, "hole_density_of_states_mass_mₑ": 11, "effective_density_of_valence_states_at_300_K_per_cm3": 9.5e+20, "valence_top_at": "zone-boundary point k = (0, 0.5, 0)", "distance_to_the_next_valence_band_eV": 0.0}, "ground_state": {"method": "r²SCAN+rVV10", "program": "dft", "energy_above_hull_meV_per_atom": 184, "magnetic_order": "none"}, "notes_on_the_results": {"notes": ["The conduction band comes within 0.02 eV of its bottom at the zone-boundary point k = (0, 0.5, 0) too.", "Electrons, whose edge lies at the zone-boundary point k = (0, 0, 0.5): 1.70 mₑ along a, 16.7 at 5° from [01−1] and 240 at 15° from [1−1−1], with a harmonic mean of 4.60. Their band comes within 0.02 eV of that edge at the zone-boundary point k = (0, 0.5, 0), where the gap counts as direct. Their density-of-states mass, with all bands and valleys, is 6.14 mₑ. At the edge's own wavevector, the next band lies 0.02 eV higher. Among the states within 0.1 eV of the edge, that vertical distance falls to zero.", "Holes, whose edge lies at the zone-boundary point k = (0, 0.5, 0): 8.09 mₑ along a, 69 at 8° from the normal to the ab plane and 100 at 9° from b, with a harmonic mean of 20.3. Their density-of-states mass, with all bands and valleys, is 11.3 mₑ. At the edge's own wavevector, the next band lies 0.08 eV lower. Among the states within 0.1 eV of the edge, that vertical distance falls to zero."], "on_the_method": {"known_error": "We have no test on crystals of molecules or on bands as narrow as its electrons' and holes', whose masses depend strongly on the functional, and whose real carriers often hop as small polarons."}}, "run_times": {"this_property": ["r²SCAN+rVV10 single point with band energies, 5 runs (76 atoms, 16 k-points): from 10 s (bands at 1 k-point) to 72 s (bands at 320 k-points) on 16 vCPUs (AMD EPYC), summing to 3.5 min.", "BoltzTraP2, band interpolation and Boltzmann transport (76 atoms, 6 bands, 211 irreducible k-points): 2 s on 4 vCPUs (Intel Xeon).", "Together these used 56 vCPU-minutes."]}}